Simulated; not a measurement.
{"material": "amorphous Ba₀.₅Si₀.₅O₁.₂₉N₀.₁₄ on GaN", "family": "amorphous insulators on GaN and silicon carbide", "design": {"channel": "GaN", "host": "Ba", "guest": "Si", "share": 0.5, "nitrogen": 0.1}, "what": "one periodic stack of amorphous Ba₀.₅Si₀.₅O₁.₂₉N₀.₁₄ and GaN(0001), with two interfaces", "formula": "Ba23Ga120H18N128O66Si23", "method": "Quenched from the melt with the learned potential PET-MAD, and partly relaxed in r²SCAN with the channel's inner planes held. The barriers use this stack's line-up, HSE06 edges for the channel, and dielectric-dependent PBE0 edges for the vibrating glass. The channel is two mirrored halves, whose backs are capped with hydrogen and face each other across a gap.", "check_against_measurements": {"summary": "Barriers for holes were compared with 18 photoemission values from three groups, mostly of simple oxides on GaN. A change of insulator within one group's values was 0.63 eV off, against 1.03 eV for predicting no change, but among the metal oxides alone it was hardly better than predicting no change. Barriers for electrons failed the same check (1.6 eV off, no better than no change), and oxynitrides, the interface's own dipole and the other properties are unchecked.", "properties": {"barrier for holes": {"bar": "missed, with an error in a change of 0.63 eV, where 0.5 was allowed and predicting no change gives 1.03", "least_change_taken_as_resolved": "0.65 eV"}}, "failed": {"barrier for electrons": "an error in a change of 1.63 eV, against a bar of 0.50 and 1.60 for predicting no change"}}, "known_limit": "Against 12 measured cases on GaN and SiC, ten of this method's conduction edges were within about 0.8 eV, as often high as low. MgO's was about 3 eV too low, and that of an oxide of Al and Ti 1.5 eV too high. So a change in the barrier for electrons between insulators was no better than predicting none.", "caveats": ["By our own rule, a cell is partly crystallised if its cations' strongest Bragg peak is over half a perfect crystal's. Glassy ones have 0.15 to 0.4 of it, and some lie between.", "The hybrid's gaps of these glasses can miss those of real films by about 2 eV either way. Silica's is 9.9 eV against a measured 8.9 (Afanas'ev and Stesmans, 2000), and MgO's barriers on GaN are 2.3 eV for holes and 0.1 for electrons, against a measured 1.2 and 2.8 (Supardan and colleagues, 2019)."], "against_photoemission": "This very pair wasn't compared. In the check's SiO₂ on GaN, the barrier for holes is within 0.1 eV of the median of 2 series of measurements (whose values span 1.2 eV). Nitrogen moves the valence edge, and this design may miss by another amount.", "quench_ps": 13.8, "partly_crystallised": false, "strongest_bragg_peak_of_the_cations": 0.202, "barriers_ev": {"electrons": 3.395, "holes": -0.601}, "r2scan_gap_at_one_k_point_ev": 0.051, "largest_force_left_ev_angstrom": 0.244, "structure_from_learned_potential": {"lattice_angstrom": [[9.567, 5.524, 0.0], [-9.567, 5.524, 0.0], [0.0, 0.0, 50.216]], "sites_fractional": [["Ga", 0.0029, 0.4999, 0.558], ["Ga", 0.1679, 0.8356, 0.5493], ["Ga", 0.004, 0.0018, 0.5596], ["Ga", 0.1706, 0.3353, 0.5574], ["Ga", 0.3392, 0.6729, 0.5606], ["Ga", 0.3364, 0.1671, 0.5578], ["Ga", 0.5052, 0.5029, 0.5504], ["Ga", 0.676, 0.8394, 0.5593], ["Ga", 0.5059, 0.0017, 0.5588], ["Ga", 0.6709, 0.3343, 0.5596], ["Ga", 0.8369, 0.6649, 0.5636], ["Ga", 0.8421, 0.1732, 0.5599], ["N", 0.1701, 0.668, 0.5457], ["N", 0.3387, 0.0018, 0.545], ["N", 0.1705, 0.1671, 0.5465], ["N", 0.3373, 0.5045, 0.546], ["N", 0.5074, 0.8367, 0.5467], ["N", 0.5035, 0.3339, 0.5453], ["N", 0.6734, 0.6704, 0.5463], ["N", 0.8399, 0.0061, 0.5464], ["N", 0.6728, 0.1691, 0.5465], ["N", 0.8356, 0.5019, 0.5474], ["N", 0.9988, 0.8327, 0.5457], ["N", 0.0052, 0.3363, 0.5448], ["Ga", 0.1669, 0.6642, 0.506], ["Ga", 0.3364, 0.0021, 0.5056], ["Ga", 0.1664, 0.166, 0.5071], ["Ga", 0.3318, 0.5006, 0.5062], ["Ga", 0.5014, 0.8339, 0.5075], ["Ga", 0.5009, 0.3317, 0.5059], ["Ga", 0.6703, 0.67, 0.5066], ["Ga", 0.8342, 0.0017, 0.5074], ["Ga", 0.6685, 0.1672, 0.5074], ["Ga", 0.8333, 0.5008, 0.5078], ["Ga", 0.9967, 0.833, 0.5064], ["Ga", 0.9994, 0.3328, 0.5065], ["N", 0.0, 0.5, 0.4943], ["N", 0.1667, 0.8333, 0.4943], ["N", 0.0, 0.0, 0.4943], ["N", 0.1667, 0.3333, 0.4943], ["N", 0.3333, 0.6667, 0.4943], ["N", 0.3333, 0.1667, 0.4943], ["N", 0.5, 0.5, 0.4943], ["N", 0.6667, 0.8333, 0.4943], ["N", 0.5, 0.0, 0.4943], ["N", 0.6667, 0.3333, 0.4943], ["N", 0.8333, 0.6667, 0.4943], ["N", 0.8333, 0.1667, 0.4943], ["Ga", 0.0, 0.5, 0.4553], ["Ga", 0.1667, 0.8333, 0.4553], ["Ga", 0.0, 0.0, 0.4553], ["Ga", 0.1667, 0.3333, 0.4553], ["Ga", 0.3333, 0.6667, 0.4553], ["Ga", 0.3333, 0.1667, 0.4553], ["Ga", 0.5, 0.5, 0.4553], ["Ga", 0.6667, 0.8333, 0.4553], ["Ga", 0.5, 0.0, 0.4553], ["Ga", 0.6667, 0.3333, 0.4553], ["Ga", 0.8333, 0.6667, 0.4553], ["Ga", 0.8333, 0.1667, 0.4553], ["N", 0.1667, 0.6667, 0.4425], ["N", 0.3333, 1.0, 0.4425], ["N", 0.1667, 0.1667, 0.4425], ["N", 0.3333, 0.5, 0.4425], ["N", 0.5, 0.8333, 0.4425], ["N", 0.5, 0.3333, 0.4425], ["N", 0.6667, 0.6667, 0.4425], ["N", 0.8333, 1.0, 0.4425], ["N", 0.6667, 0.1667, 0.4425], ["N", 0.8333, 0.5, 0.4425], ["N", 0.0, 0.8333, 0.4425], ["N", 1.0, 0.3333, 0.4425], ["Ga", 0.1667, 0.6667, 0.4036], ["Ga", 0.3333, 1.0, 0.4036], ["Ga", 0.1667, 0.1667, 0.4036], ["Ga", 0.3333, 0.5, 0.4036], ["Ga", 0.5, 0.8333, 0.4036], ["Ga", 0.5, 0.3333, 0.4036], ["Ga", 0.6667, 0.6667, 0.4036], ["Ga", 0.8333, 1.0, 0.4036], ["Ga", 0.6667, 0.1667, 0.4036], ["Ga", 0.8333, 0.5, 0.4036], ["Ga", 0.0, 0.8333, 0.4036], ["Ga", 1.0, 0.3333, 0.4036], ["N", 0.0, 0.5, 0.3908], ["N", 0.1667, 0.8333, 0.3908], ["N", 0.0, 0.0, 0.3908], ["N", 0.1667, 0.3333, 0.3908], ["N", 0.3333, 0.6667, 0.3908], ["N", 0.3333, 0.1667, 0.3908], ["N", 0.5, 0.5, 0.3908], ["N", 0.6667, 0.8333, 0.3908], ["N", 0.5, 0.0, 0.3908], ["N", 0.6667, 0.3333, 0.3908], ["N", 0.8333, 0.6667, 0.3908], ["N", 0.8333, 0.1667, 0.3908], ["Ga", 0.0, 0.5, 0.3519], ["Ga", 0.1667, 0.8333, 0.3519], ["Ga", 0.0, 0.0, 0.3519], ["Ga", 0.1667, 0.3333, 0.3519], ["Ga", 0.3333, 0.6667, 0.3519], ["Ga", 0.3333, 0.1667, 0.3519], ["Ga", 0.5, 0.5, 0.3519], ["Ga", 0.6667, 0.8333, 0.3519], ["Ga", 0.5, 0.0, 0.3519], ["Ga", 0.6667, 0.3333, 0.3519], ["Ga", 0.8333, 0.6667, 0.3519], ["Ga", 0.8333, 0.1667, 0.3519], ["N", 0.1667, 0.6667, 0.3391], ["N", 0.3333, 1.0, 0.3391], ["N", 0.1667, 0.1667, 0.3391], ["N", 0.3333, 0.5, 0.3391], ["N", 0.5, 0.8333, 0.3391], ["N", 0.5, 0.3333, 0.3391], ["N", 0.6667, 0.6667, 0.3391], ["N", 0.8333, 1.0, 0.3391], ["N", 0.6667, 0.1667, 0.3391], ["N", 0.8333, 0.5, 0.3391], ["N", 0.0, 0.8333, 0.3391], ["N", 1.0, 0.3333, 0.3391], ["H", 0.3333, 1.0, 0.3188], ["H", 0.1667, 0.1667, 0.3188], ["H", 0.3333, 0.5, 0.3188], ["H", 0.5, 0.8333, 0.3188], ["H", 0.6667, 0.6667, 0.3188], ["H", 0.6667, 0.1667, 0.3188], ["H", 0.8333, 0.5, 0.3188], ["H", 0.0, 0.8333, 0.3188], ["H", 1.0, 0.3333, 0.3188], ["Ga", 0.9979, 0.4977, 0.0024], ["Ga", 0.1647, 0.8316, 0.9959], ["Ga", 0.9762, 0.9836, 0.0005], ["Ga", 0.1518, 0.326, 0.9998], ["Ga", 0.3495, 0.6584, 0.9966], ["Ga", 0.3176, 0.1669, 0.9988], ["Ga", 0.501, 0.4926, 0.0014], ["Ga", 0.6908, 0.8364, 0.0006], ["Ga", 0.4963, 0.9963, 0.0069], ["Ga", 0.6632, 0.33, 0.003], ["Ga", 0.8349, 0.6678, 0.9989], ["Ga", 0.8242, 0.1605, 0.0006], ["N", 0.1759, 0.6644, 0.0085], ["N", 0.3289, 0.0006, 0.0109], ["N", 0.1501, 0.1567, 0.0121], ["N", 0.3295, 0.4903, 0.0118], ["N", 0.5081, 0.831, 0.0095], ["N", 0.4909, 0.3221, 0.0132], ["N", 0.6665, 0.661, 0.0132], ["N", 0.8301, 0.0054, 0.0165], ["N", 0.6603, 0.1632, 0.0145], ["N", 0.8328, 0.499, 0.0137], ["N", 0.0019, 0.8297, 0.0125], ["N", 0.9922, 0.3316, 0.0139], ["Ga", 0.1686, 0.6674, 0.0506], ["Ga", 0.3303, 0.0005, 0.0517], ["Ga", 0.1637, 0.165, 0.0514], ["Ga", 0.3324, 0.4985, 0.0514], ["Ga", 0.5014, 0.8311, 0.0519], ["Ga", 0.4982, 0.3314, 0.0521], ["Ga", 0.6675, 0.6659, 0.052], ["Ga", 0.8338, 0.0012, 0.0536], ["Ga", 0.6683, 0.1677, 0.0532], ["Ga", 0.8337, 0.5009, 0.0524], ["Ga", 0.0002, 0.8328, 0.0513], ["Ga", 0.9991, 0.3326, 0.0523], ["N", 0.0, 0.5, 0.0645], ["N", 0.1667, 0.8333, 0.0645], ["N", 0.0, 0.0, 0.0645], ["N", 0.1667, 0.3333, 0.0645], ["N", 0.3333, 0.6667, 0.0645], ["N", 0.3333, 0.1667, 0.0645], ["N", 0.5, 0.5, 0.0645], ["N", 0.6667, 0.8333, 0.0645], ["N", 0.5, 0.0, 0.0645], ["N", 0.6667, 0.3333, 0.0645], ["N", 0.8333, 0.6667, 0.0645], ["N", 0.8333, 0.1667, 0.0645], ["Ga", 0.0, 0.5, 0.1034], ["Ga", 0.1667, 0.8333, 0.1034], ["Ga", 0.0, 0.0, 0.1034], ["Ga", 0.1667, 0.3333, 0.1034], ["Ga", 0.3333, 0.6667, 0.1034], ["Ga", 0.3333, 0.1667, 0.1034], ["Ga", 0.5, 0.5, 0.1034], ["Ga", 0.6667, 0.8333, 0.1034], ["Ga", 0.5, 0.0, 0.1034], ["Ga", 0.6667, 0.3333, 0.1034], ["Ga", 0.8333, 0.6667, 0.1034], ["Ga", 0.8333, 0.1667, 0.1034], ["N", 0.1667, 0.6667, 0.1162], ["N", 0.3333, 1.0, 0.1162], ["N", 0.1667, 0.1667, 0.1162], ["N", 0.3333, 0.5, 0.1162], ["N", 0.5, 0.8333, 0.1162], ["N", 0.5, 0.3333, 0.1162], ["N", 0.6667, 0.6667, 0.1162], ["N", 0.8333, 1.0, 0.1162], ["N", 0.6667, 0.1667, 0.1162], ["N", 0.8333, 0.5, 0.1162], ["N", 0.0, 0.8333, 0.1162], ["N", 1.0, 0.3333, 0.1162], ["Ga", 0.1667, 0.6667, 0.1552], ["Ga", 0.3333, 1.0, 0.1552], ["Ga", 0.1667, 0.1667, 0.1552], ["Ga", 0.3333, 0.5, 0.1552], ["Ga", 0.5, 0.8333, 0.1552], ["Ga", 0.5, 0.3333, 0.1552], ["Ga", 0.6667, 0.6667, 0.1552], ["Ga", 0.8333, 1.0, 0.1552], ["Ga", 0.6667, 0.1667, 0.1552], ["Ga", 0.8333, 0.5, 0.1552], ["Ga", 0.0, 0.8333, 0.1552], ["Ga", 1.0, 0.3333, 0.1552], ["N", 0.0, 0.5, 0.1679], ["N", 0.1667, 0.8333, 0.1679], ["N", 0.0, 0.0, 0.1679], ["N", 0.1667, 0.3333, 0.1679], ["N", 0.3333, 0.6667, 0.1679], ["N", 0.3333, 0.1667, 0.1679], ["N", 0.5, 0.5, 0.1679], ["N", 0.6667, 0.8333, 0.1679], ["N", 0.5, 0.0, 0.1679], ["N", 0.6667, 0.3333, 0.1679], ["N", 0.8333, 0.6667, 0.1679], ["N", 0.8333, 0.1667, 0.1679], ["Ga", 0.0, 0.5, 0.2069], ["Ga", 0.1667, 0.8333, 0.2069], ["Ga", 0.0, 0.0, 0.2069], ["Ga", 0.1667, 0.3333, 0.2069], ["Ga", 0.3333, 0.6667, 0.2069], ["Ga", 0.3333, 0.1667, 0.2069], ["Ga", 0.5, 0.5, 0.2069], ["Ga", 0.6667, 0.8333, 0.2069], ["Ga", 0.5, 0.0, 0.2069], ["Ga", 0.6667, 0.3333, 0.2069], ["Ga", 0.8333, 0.6667, 0.2069], ["Ga", 0.8333, 0.1667, 0.2069], ["N", 0.1667, 0.6667, 0.2196], ["N", 0.3333, 1.0, 0.2196], ["N", 0.1667, 0.1667, 0.2196], ["N", 0.3333, 0.5, 0.2196], ["N", 0.5, 0.8333, 0.2196], ["N", 0.5, 0.3333, 0.2196], ["N", 0.6667, 0.6667, 0.2196], ["N", 0.8333, 1.0, 0.2196], ["N", 0.6667, 0.1667, 0.2196], ["N", 0.8333, 0.5, 0.2196], ["N", 0.0, 0.8333, 0.2196], ["N", 1.0, 0.3333, 0.2196], ["H", 0.3333, 1.0, 0.2399], ["H", 0.1667, 0.1667, 0.2399], ["H", 0.3333, 0.5, 0.2399], ["H", 0.5, 0.8333, 0.2399], ["H", 0.6667, 0.6667, 0.2399], ["H", 0.6667, 0.1667, 0.2399], ["H", 0.8333, 0.5, 0.2399], ["H", 0.0, 0.8333, 0.2399], ["H", 1.0, 0.3333, 0.2399], ["O", 0.9774, 0.4033, 0.8264], ["Ba", 0.1721, 0.7468, 0.6175], ["O", 0.1024, 0.9828, 0.6592], ["Ba", 0.9306, 0.4264, 0.875], ["O", 0.0183, 0.5974, 0.737], ["O", 0.6362, 0.3101, 0.5957], ["O", 0.396, 0.9994, 0.7442], ["O", 0.5239, 0.4053, 0.7789], ["O", 0.5419, 0.7987, 0.6638], ["O", 0.2093, 0.88, 0.8975], ["O", 0.022, 0.4888, 0.5947], ["O", 0.8328, 0.8724, 0.9736], ["O", 0.9874, 0.6424, 0.8067], ["O", 0.0274, 0.243, 0.8731], ["Ba", 0.5531, 0.375, 0.7307], ["O", 0.1725, 0.8468, 0.9605], ["O", 0.4565, 0.9525, 0.9179], ["Si", 0.4081, 0.4542, 0.6806], ["N", 0.8384, 0.6832, 0.6004], ["Ba", 0.6683, 0.7901, 0.7148], ["O", 0.8637, 0.6276, 0.9641], ["O", 0.2756, 0.2841, 0.8042], ["O", 0.6849, 0.2664, 0.8614], ["O", 0.9493, 0.4457, 0.9566], ["O", 0.9476, 0.2712, 0.9189], ["Si", 0.5418, 0.2655, 0.8657], ["Ba", 0.7516, 0.6213, 0.7955], ["O", 0.4957, 0.5379, 0.7065], ["N", 0.0514, 0.8358, 0.722], ["Si", 0.3733, 0.3921, 0.7803], ["O", 0.5023, 0.0271, 0.5953], ["O", 0.7945, 0.6441, 0.7439], ["Ba", 0.9892, 0.1737, 0.8185], ["Si", 0.9517, 0.9708, 0.6618], ["O", 0.1517, 0.6601, 0.8439], ["O", 0.5004, 0.4561, 0.6547], ["Si", 0.3588, 0.6507, 0.8047], ["O", 0.1721, 0.1287, 0.8449], ["O", 0.4176, 0.8068, 0.794], ["Ba", 0.286, 0.9458, 0.6926], ["O", 0.7525, 0.0656, 0.7938], ["O", 0.8395, 0.8588, 0.6398], ["O", 0.4981, 0.165, 0.6382], ["O", 0.67, 0.1961, 0.7585], ["Si", 0.9221, 0.661, 0.7241], ["O", 0.3565, 0.1592, 0.5941], ["Si", 0.3066, 0.6957, 0.8584], ["Ba", 0.6772, 0.8003, 0.8611], ["Ba", 0.0638, 0.8571, 0.8473], ["O", 0.8872, 0.9475, 0.6909], ["O", 0.995, 0.9765, 0.596], ["Ba", 0.6683, 0.0315, 0.6378], ["O", 0.5243, 0.4802, 0.9661], ["O", 0.5811, 0.1475, 0.7082], ["O", 0.8256, 0.2626, 0.6622], ["O", 0.2774, 0.1948, 0.9617], ["O", 0.8099, 0.6572, 0.8844], ["O", 0.1867, 0.5777, 0.7955], ["Ba", 0.5008, 0.6381, 0.623], ["Si", 0.9477, 0.2861, 0.9516], ["Si", 0.0276, 0.3511, 0.6054], ["N", 0.8082, 0.1506, 0.9641], ["Si", 0.2111, 0.2748, 0.9442], ["Si", 0.7607, 0.1092, 0.7636], ["O", 0.8384, 0.5611, 0.698], ["Si", 0.5564, 0.0718, 0.7365], ["Si", 0.977, 0.2729, 0.6625], ["O", 0.4304, 0.6572, 0.9586], ["O", 0.0629, 0.3766, 0.6371], ["Si", 0.8114, 0.4741, 0.9524], ["O", 0.279, 0.0346, 0.8089], ["O", 0.7124, 0.8489, 0.596], ["Ba", 0.2379, 0.6954, 0.9305], ["Ba", 0.2382, 0.5394, 0.7372], ["N", 0.3825, 0.6292, 0.8374], ["Si", 0.6853, 0.5462, 0.9028], ["Ba", 0.4794, 0.1981, 0.9328], ["Ba", 0.6661, 0.9217, 0.9345], ["O", 0.4028, 0.5551, 0.7855], ["O", 0.3036, 0.2911, 0.6876], ["Ba", 0.8554, 0.3408, 0.7144], ["O", 0.3805, 0.745, 0.707], ["N", 0.1123, 0.3218, 0.9626], ["Ba", 0.1921, 0.8302, 0.7719], ["O", 0.6439, 0.9847, 0.7423], ["O", 0.2892, 0.3405, 0.7525], ["Si", 0.0666, 0.5623, 0.8171], ["O", 0.8391, 0.8327, 0.8286], ["O", 0.2836, 0.7577, 0.6595], ["N", 0.6038, 0.6216, 0.919], ["O", 0.0478, 0.3164, 0.6912], ["Si", 0.4986, 0.1661, 0.6065], ["O", 0.1618, 0.341, 0.594], ["O", 0.8687, 0.0031, 0.9016], ["Si", 0.9868, 0.1654, 0.901], ["Ba", 0.2449, 0.2151, 0.6355], ["Si", 0.3762, 0.9499, 0.8894], ["Ba", 0.5287, 0.0513, 0.8167], ["Si", 0.4802, 0.5512, 0.9428], ["O", 0.8804, 0.2114, 0.5965], ["Ba", 0.7261, 0.4433, 0.6482], ["O", 0.6809, 0.3423, 0.9665], ["O", 0.331, 0.5444, 0.67], ["O", 0.2508, 0.5973, 0.8852], ["Si", 0.3019, 0.1747, 0.8243], ["Si", 0.383, 0.7135, 0.6758], ["O", 0.5656, 0.3956, 0.888], ["Ba", 0.9959, 0.8598, 0.9285], ["O", 0.9666, 0.1244, 0.6517], ["O", 0.3409, 0.6897, 0.5959], ["N", 0.4093, 0.871, 0.864], ["O", 0.9136, 0.1868, 0.7505], ["Ba", 0.0932, 0.14, 0.7215], ["O", 0.4363, 0.1219, 0.8841], ["O", 0.1212, 0.1728, 0.919], ["N", 0.4578, 0.2729, 0.8392], ["Ba", 0.3091, 0.3938, 0.869], ["O", 0.7661, 0.4727, 0.9215], ["O", 0.3377, 0.4137, 0.9294], ["Si", 0.8524, 0.8389, 0.6074]]}, "structure_after_r2scan": {"lattice_angstrom": [[9.567, 5.524, 0.0], [-9.567, 5.524, 0.0], [0.0, 0.0, 50.216]], "sites_fractional": [["Ga", 0.0007, 0.4979, 0.5576], ["Ga", 0.1673, 0.8347, 0.5515], ["Ga", 0.0015, 0.0014, 0.56], ["Ga", 0.1689, 0.3343, 0.5574], ["Ga", 0.3336, 0.6735, 0.5617], ["Ga", 0.3352, 0.1668, 0.5582], ["Ga", 0.504, 0.5022, 0.5515], ["Ga", 0.674, 0.837, 0.5593], ["Ga", 0.5057, 0.003, 0.5606], ["Ga", 0.6698, 0.3346, 0.5599], ["Ga", 0.8377, 0.6651, 0.5642], ["Ga", 0.8396, 0.1713, 0.56], ["N", 0.1668, 0.6667, 0.5453], ["N", 0.3378, 0.0007, 0.5456], ["N", 0.1691, 0.1663, 0.5463], ["N", 0.3365, 0.5057, 0.5465], ["N", 0.505, 0.8365, 0.5474], ["N", 0.5019, 0.3336, 0.5452], ["N", 0.6727, 0.6685, 0.5462], ["N", 0.8376, 0.0046, 0.5462], ["N", 0.6715, 0.169, 0.5466], ["N", 0.8342, 0.5016, 0.5471], ["N", 0.9995, 0.8339, 0.5459], ["N", 0.0037, 0.3346, 0.5444], ["Ga", 0.1667, 0.6648, 0.5064], ["Ga", 0.336, 0.0014, 0.5064], ["Ga", 0.1661, 0.1658, 0.5073], ["Ga", 0.332, 0.5011, 0.5068], ["Ga", 0.501, 0.8342, 0.5082], ["Ga", 0.5008, 0.3319, 0.5062], ["Ga", 0.6702, 0.6694, 0.507], ["Ga", 0.8341, 0.0017, 0.5076], ["Ga", 0.6681, 0.167, 0.5078], ["Ga", 0.8329, 0.5009, 0.508], ["Ga", 0.9974, 0.8331, 0.507], ["Ga", 0.9992, 0.3325, 0.5066], ["N", 0.0, 0.5, 0.4943], ["N", 0.1667, 0.8333, 0.4943], ["N", 0.0, 0.0, 0.4943], ["N", 0.1667, 0.3333, 0.4943], ["N", 0.3333, 0.6667, 0.4943], ["N", 0.3333, 0.1667, 0.4943], ["N", 0.5, 0.5, 0.4943], ["N", 0.6667, 0.8333, 0.4943], ["N", 0.5, 0.0, 0.4943], ["N", 0.6667, 0.3333, 0.4943], ["N", 0.8333, 0.6667, 0.4943], ["N", 0.8333, 0.1667, 0.4943], ["Ga", 0.0, 0.5, 0.4553], ["Ga", 0.1667, 0.8333, 0.4553], ["Ga", 0.0, 0.0, 0.4553], ["Ga", 0.1667, 0.3333, 0.4553], ["Ga", 0.3333, 0.6667, 0.4553], ["Ga", 0.3333, 0.1667, 0.4553], ["Ga", 0.5, 0.5, 0.4553], ["Ga", 0.6667, 0.8333, 0.4553], ["Ga", 0.5, 0.0, 0.4553], ["Ga", 0.6667, 0.3333, 0.4553], ["Ga", 0.8333, 0.6667, 0.4553], ["Ga", 0.8333, 0.1667, 0.4553], ["N", 0.1667, 0.6667, 0.4425], ["N", 0.3333, 1.0, 0.4425], ["N", 0.1667, 0.1667, 0.4425], ["N", 0.3333, 0.5, 0.4425], ["N", 0.5, 0.8333, 0.4425], ["N", 0.5, 0.3333, 0.4425], ["N", 0.6667, 0.6667, 0.4425], ["N", 0.8333, 1.0, 0.4425], ["N", 0.6667, 0.1667, 0.4425], ["N", 0.8333, 0.5, 0.4425], ["N", 0.0, 0.8333, 0.4425], ["N", 1.0, 0.3333, 0.4425], ["Ga", 0.1667, 0.6667, 0.4036], ["Ga", 0.3333, 1.0, 0.4036], ["Ga", 0.1667, 0.1667, 0.4036], ["Ga", 0.3333, 0.5, 0.4036], ["Ga", 0.5, 0.8333, 0.4036], ["Ga", 0.5, 0.3333, 0.4036], ["Ga", 0.6667, 0.6667, 0.4036], ["Ga", 0.8333, 1.0, 0.4036], ["Ga", 0.6667, 0.1667, 0.4036], ["Ga", 0.8333, 0.5, 0.4036], ["Ga", 0.0, 0.8333, 0.4036], ["Ga", 1.0, 0.3333, 0.4036], ["N", 0.0, 0.5, 0.3908], ["N", 0.1667, 0.8333, 0.3908], ["N", 0.0, 0.0, 0.3908], ["N", 0.1667, 0.3333, 0.3908], ["N", 0.3333, 0.6667, 0.3908], ["N", 0.3333, 0.1667, 0.3908], ["N", 0.5, 0.5, 0.3908], ["N", 0.6667, 0.8333, 0.3908], ["N", 0.5, 0.0, 0.3908], ["N", 0.6667, 0.3333, 0.3908], ["N", 0.8333, 0.6667, 0.3908], ["N", 0.8333, 0.1667, 0.3908], ["Ga", 0.0, 0.5, 0.3519], ["Ga", 0.1667, 0.8333, 0.3519], ["Ga", 0.0, 0.0, 0.3519], ["Ga", 0.1667, 0.3333, 0.3519], ["Ga", 0.3333, 0.6667, 0.3519], ["Ga", 0.3333, 0.1667, 0.3519], ["Ga", 0.5, 0.5, 0.3519], ["Ga", 0.6667, 0.8333, 0.3519], ["Ga", 0.5, 0.0, 0.3519], ["Ga", 0.6667, 0.3333, 0.3519], ["Ga", 0.8333, 0.6667, 0.3519], ["Ga", 0.8333, 0.1667, 0.3519], ["N", 0.1667, 0.6667, 0.3391], ["N", 0.3333, 1.0, 0.3391], ["N", 0.1667, 0.1667, 0.3391], ["N", 0.3333, 0.5, 0.3391], ["N", 0.5, 0.8333, 0.3391], ["N", 0.5, 0.3333, 0.3391], ["N", 0.6667, 0.6667, 0.3391], ["N", 0.8333, 1.0, 0.3391], ["N", 0.6667, 0.1667, 0.3391], ["N", 0.8333, 0.5, 0.3391], ["N", 0.0, 0.8333, 0.3391], ["N", 1.0, 0.3333, 0.3391], ["H", 0.3333, 1.0, 0.3188], ["H", 0.1667, 0.1667, 0.3188], ["H", 0.3333, 0.5, 0.3188], ["H", 0.5, 0.8333, 0.3188], ["H", 0.6667, 0.6667, 0.3188], ["H", 0.6667, 0.1667, 0.3188], ["H", 0.8333, 0.5, 0.3188], ["H", 0.0, 0.8333, 0.3188], ["H", 1.0, 0.3333, 0.3188], ["Ga", 0.9971, 0.4986, 0.0014], ["Ga", 0.1644, 0.8347, 0.9957], ["Ga", 0.9759, 0.9855, 0.0001], ["Ga", 0.1516, 0.3281, 0.9995], ["Ga", 0.3497, 0.6609, 0.9962], ["Ga", 0.3167, 0.1689, 0.9983], ["Ga", 0.5007, 0.4951, 0.0013], ["Ga", 0.6902, 0.8383, 0.0], ["Ga", 0.4974, 0.9999, 0.0037], ["Ga", 0.6632, 0.3324, 0.0026], ["Ga", 0.8349, 0.6693, 0.9991], ["Ga", 0.8235, 0.162, 0.0003], ["N", 0.1751, 0.666, 0.0084], ["N", 0.3292, 0.0035, 0.0109], ["N", 0.1498, 0.1588, 0.0119], ["N", 0.3293, 0.4924, 0.0119], ["N", 0.5081, 0.833, 0.0097], ["N", 0.4908, 0.3243, 0.0131], ["N", 0.6669, 0.6632, 0.0131], ["N", 0.83, 0.0067, 0.0164], ["N", 0.6601, 0.1655, 0.0143], ["N", 0.833, 0.5002, 0.0137], ["N", 0.0009, 0.8315, 0.0126], ["N", 0.9921, 0.3334, 0.0137], ["Ga", 0.1685, 0.6673, 0.0501], ["Ga", 0.3312, 0.0009, 0.0511], ["Ga", 0.1636, 0.1651, 0.0511], ["Ga", 0.3322, 0.4989, 0.0511], ["Ga", 0.5015, 0.8321, 0.0512], ["Ga", 0.4981, 0.3314, 0.0518], ["Ga", 0.6676, 0.6664, 0.0518], ["Ga", 0.8336, 0.0013, 0.0533], ["Ga", 0.6673, 0.1671, 0.0527], ["Ga", 0.8339, 0.501, 0.0521], ["Ga", 0.0003, 0.8331, 0.0512], ["Ga", 0.9989, 0.333, 0.052], ["N", 0.0, 0.5, 0.0645], ["N", 0.1667, 0.8333, 0.0645], ["N", 0.0, 0.0, 0.0645], ["N", 0.1667, 0.3333, 0.0645], ["N", 0.3333, 0.6667, 0.0645], ["N", 0.3333, 0.1667, 0.0645], ["N", 0.5, 0.5, 0.0645], ["N", 0.6667, 0.8333, 0.0645], ["N", 0.5, 0.0, 0.0645], ["N", 0.6667, 0.3333, 0.0645], ["N", 0.8333, 0.6667, 0.0645], ["N", 0.8333, 0.1667, 0.0645], ["Ga", 0.0, 0.5, 0.1034], ["Ga", 0.1667, 0.8333, 0.1034], ["Ga", 0.0, 0.0, 0.1034], ["Ga", 0.1667, 0.3333, 0.1034], ["Ga", 0.3333, 0.6667, 0.1034], ["Ga", 0.3333, 0.1667, 0.1034], ["Ga", 0.5, 0.5, 0.1034], ["Ga", 0.6667, 0.8333, 0.1034], ["Ga", 0.5, 0.0, 0.1034], ["Ga", 0.6667, 0.3333, 0.1034], ["Ga", 0.8333, 0.6667, 0.1034], ["Ga", 0.8333, 0.1667, 0.1034], ["N", 0.1667, 0.6667, 0.1162], ["N", 0.3333, 1.0, 0.1162], ["N", 0.1667, 0.1667, 0.1162], ["N", 0.3333, 0.5, 0.1162], ["N", 0.5, 0.8333, 0.1162], ["N", 0.5, 0.3333, 0.1162], ["N", 0.6667, 0.6667, 0.1162], ["N", 0.8333, 1.0, 0.1162], ["N", 0.6667, 0.1667, 0.1162], ["N", 0.8333, 0.5, 0.1162], ["N", 0.0, 0.8333, 0.1162], ["N", 1.0, 0.3333, 0.1162], ["Ga", 0.1667, 0.6667, 0.1552], ["Ga", 0.3333, 1.0, 0.1552], ["Ga", 0.1667, 0.1667, 0.1552], ["Ga", 0.3333, 0.5, 0.1552], ["Ga", 0.5, 0.8333, 0.1552], ["Ga", 0.5, 0.3333, 0.1552], ["Ga", 0.6667, 0.6667, 0.1552], ["Ga", 0.8333, 1.0, 0.1552], ["Ga", 0.6667, 0.1667, 0.1552], ["Ga", 0.8333, 0.5, 0.1552], ["Ga", 0.0, 0.8333, 0.1552], ["Ga", 1.0, 0.3333, 0.1552], ["N", 0.0, 0.5, 0.1679], ["N", 0.1667, 0.8333, 0.1679], ["N", 0.0, 0.0, 0.1679], ["N", 0.1667, 0.3333, 0.1679], ["N", 0.3333, 0.6667, 0.1679], ["N", 0.3333, 0.1667, 0.1679], ["N", 0.5, 0.5, 0.1679], ["N", 0.6667, 0.8333, 0.1679], ["N", 0.5, 0.0, 0.1679], ["N", 0.6667, 0.3333, 0.1679], ["N", 0.8333, 0.6667, 0.1679], ["N", 0.8333, 0.1667, 0.1679], ["Ga", 0.0, 0.5, 0.2069], ["Ga", 0.1667, 0.8333, 0.2069], ["Ga", 0.0, 0.0, 0.2069], ["Ga", 0.1667, 0.3333, 0.2069], ["Ga", 0.3333, 0.6667, 0.2069], ["Ga", 0.3333, 0.1667, 0.2069], ["Ga", 0.5, 0.5, 0.2069], ["Ga", 0.6667, 0.8333, 0.2069], ["Ga", 0.5, 0.0, 0.2069], ["Ga", 0.6667, 0.3333, 0.2069], ["Ga", 0.8333, 0.6667, 0.2069], ["Ga", 0.8333, 0.1667, 0.2069], ["N", 0.1667, 0.6667, 0.2196], ["N", 0.3333, 1.0, 0.2196], ["N", 0.1667, 0.1667, 0.2196], ["N", 0.3333, 0.5, 0.2196], ["N", 0.5, 0.8333, 0.2196], ["N", 0.5, 0.3333, 0.2196], ["N", 0.6667, 0.6667, 0.2196], ["N", 0.8333, 1.0, 0.2196], ["N", 0.6667, 0.1667, 0.2196], ["N", 0.8333, 0.5, 0.2196], ["N", 0.0, 0.8333, 0.2196], ["N", 1.0, 0.3333, 0.2196], ["H", 0.3333, 1.0, 0.2399], ["H", 0.1667, 0.1667, 0.2399], ["H", 0.3333, 0.5, 0.2399], ["H", 0.5, 0.8333, 0.2399], ["H", 0.6667, 0.6667, 0.2399], ["H", 0.6667, 0.1667, 0.2399], ["H", 0.8333, 0.5, 0.2399], ["H", 0.0, 0.8333, 0.2399], ["H", 1.0, 0.3333, 0.2399], ["O", 0.9624, 0.4101, 0.8251], ["Ba", 0.1252, 0.6891, 0.6264], ["O", 0.0821, 0.9901, 0.6621], ["Ba", 0.9237, 0.4301, 0.8743], ["O", 0.03, 0.6103, 0.7356], ["O", 0.635, 0.3203, 0.5956], ["O", 0.4026, 0.0224, 0.7395], ["O", 0.5274, 0.4212, 0.7797], ["O", 0.5483, 0.7959, 0.6732], ["O", 0.1961, 0.8754, 0.8978], ["O", 0.0131, 0.4795, 0.5936], ["O", 0.8334, 0.8771, 0.9732], ["O", 0.9939, 0.6599, 0.8057], ["O", 0.023, 0.2483, 0.8726], ["Ba", 0.5169, 0.3404, 0.7328], ["O", 0.1716, 0.8539, 0.9605], ["O", 0.4468, 0.9514, 0.9176], ["Si", 0.4122, 0.4502, 0.6798], ["N", 0.8505, 0.6883, 0.6009], ["Ba", 0.6766, 0.7734, 0.7179], ["O", 0.8656, 0.6327, 0.9644], ["O", 0.2799, 0.3022, 0.8057], ["O", 0.6721, 0.2568, 0.865], ["O", 0.9488, 0.4491, 0.9574], ["O", 0.9463, 0.2771, 0.9188], ["Si", 0.5324, 0.265, 0.8676], ["Ba", 0.7616, 0.6366, 0.7916], ["O", 0.5476, 0.5242, 0.6987], ["N", 0.0395, 0.8568, 0.7271], ["Si", 0.3757, 0.4057, 0.7813], ["O", 0.5097, 0.0388, 0.5964], ["O", 0.7863, 0.6172, 0.7405], ["Ba", 0.9828, 0.1752, 0.818], ["Si", 0.9305, 0.9776, 0.662], ["O", 0.1438, 0.6593, 0.8444], ["O", 0.4637, 0.4547, 0.6486], ["Si", 0.3561, 0.6602, 0.8047], ["O", 0.1707, 0.1356, 0.8445], ["O", 0.4138, 0.8163, 0.7941], ["Ba", 0.2473, 0.9225, 0.6947], ["O", 0.7485, 0.0927, 0.7926], ["O", 0.8287, 0.8576, 0.6397], ["O", 0.4949, 0.1806, 0.6387], ["O", 0.6703, 0.2054, 0.7514], ["Si", 0.9348, 0.6779, 0.7234], ["O", 0.3572, 0.1645, 0.5941], ["Si", 0.3015, 0.7011, 0.8583], ["Ba", 0.6747, 0.8002, 0.8591], ["Ba", 0.0656, 0.8667, 0.8459], ["O", 0.8589, 0.9594, 0.6902], ["O", 0.9884, 0.9795, 0.5961], ["Ba", 0.6316, 0.0449, 0.6535], ["O", 0.5222, 0.4832, 0.9661], ["O", 0.5903, 0.1161, 0.7011], ["O", 0.8298, 0.2951, 0.6606], ["O", 0.2756, 0.1982, 0.9613], ["O", 0.7986, 0.6555, 0.8827], ["O", 0.1834, 0.5818, 0.7959], ["Ba", 0.4908, 0.6759, 0.6276], ["Si", 0.9458, 0.2881, 0.9515], ["Si", 0.0225, 0.3446, 0.6049], ["N", 0.8049, 0.1526, 0.9639], ["Si", 0.2106, 0.2794, 0.9438], ["Si", 0.7592, 0.1231, 0.7616], ["O", 0.8879, 0.6076, 0.6927], ["Si", 0.5592, 0.0651, 0.7315], ["Si", 0.9693, 0.282, 0.6615], ["O", 0.4288, 0.6608, 0.9588], ["O", 0.0652, 0.3832, 0.6362], ["Si", 0.8123, 0.4803, 0.9522], ["O", 0.2847, 0.0519, 0.8078], ["O", 0.7052, 0.8342, 0.5951], ["Ba", 0.2296, 0.6947, 0.9302], ["Ba", 0.2105, 0.5262, 0.7396], ["N", 0.3808, 0.6388, 0.8373], ["Si", 0.6812, 0.5494, 0.9029], ["Ba", 0.4787, 0.193, 0.9337], ["Ba", 0.6595, 0.9239, 0.9332], ["O", 0.4006, 0.5667, 0.7851], ["O", 0.3093, 0.2895, 0.6886], ["Ba", 0.855, 0.3638, 0.7128], ["O", 0.3647, 0.7472, 0.7131], ["N", 0.1099, 0.323, 0.9625], ["Ba", 0.2033, 0.8451, 0.7708], ["O", 0.643, 0.9832, 0.7427], ["O", 0.2927, 0.3455, 0.7533], ["Si", 0.0616, 0.5697, 0.8167], ["O", 0.8455, 0.8594, 0.8269], ["O", 0.303, 0.7591, 0.6615], ["N", 0.6048, 0.6294, 0.9195], ["O", 0.0386, 0.3187, 0.6902], ["Si", 0.5009, 0.1756, 0.6071], ["O", 0.1583, 0.338, 0.5936], ["O", 0.867, 0.0091, 0.9016], ["Si", 0.9849, 0.1717, 0.9006], ["Ba", 0.2371, 0.2111, 0.6359], ["Si", 0.3632, 0.9501, 0.8896], ["Ba", 0.5275, 0.0597, 0.8187], ["Si", 0.4795, 0.5555, 0.9429], ["O", 0.8784, 0.2059, 0.5959], ["Ba", 0.713, 0.4748, 0.6512], ["O", 0.6815, 0.3489, 0.9662], ["O", 0.3313, 0.5447, 0.6793], ["O", 0.2507, 0.6045, 0.8855], ["Si", 0.3038, 0.1868, 0.8246], ["Si", 0.3861, 0.7149, 0.683], ["O", 0.5586, 0.3947, 0.8903], ["Ba", 0.9912, 0.8638, 0.9276], ["O", 0.9451, 0.1287, 0.6503], ["O", 0.3185, 0.6951, 0.5963], ["N", 0.3972, 0.8773, 0.8634], ["O", 0.914, 0.2014, 0.7492], ["Ba", 0.0788, 0.1359, 0.7203], ["O", 0.418, 0.122, 0.8855], ["O", 0.1211, 0.1805, 0.9182], ["N", 0.4573, 0.2806, 0.8406], ["Ba", 0.3064, 0.3999, 0.8687], ["O", 0.7729, 0.4849, 0.9213], ["O", 0.3365, 0.4201, 0.9295], ["Si", 0.849, 0.8384, 0.6077]]}, "definitions": "The barrier for holes is the channel's valence edge less the insulator's, and that for electrons is the insulator's conduction edge less the channel's. By our own rule, the glass's valence edge passes over one filled level for every 20 anions, which in oxides usually puts it 0.2 to 0.7 eV under the highest, and with nitrogen can put it further. Its conduction edge passes over up to as many empty levels that are spread over fewer than ten atoms.", "run_times": ["r²SCAN and HSE06 on the channel's crystal (4 atoms): 11 s on 16 vCPUs (Intel Xeon).", "melt, quench and vibrations of the glass with PET-MAD, 6 runs (102 atoms): 1,307 to 1,697 s each on 4 vCPUs (AMD EPYC).", "r²SCAN relaxation of the glass in the DFT code, 6 runs (102 atoms): 195 to 742 s each on 16 vCPUs (Intel Xeon).", "levels of the glass in the DFT code, once with HSE06 and twice with dielectric-dependent PBE0, 6 runs (102 atoms): 338 to 494 s each on 16 vCPUs (Intel Xeon).", "melt and quench of the insulator on the channel with PET-MAD, 10 runs (288 atoms): 1,045 to 1,647 s each on 16 vCPUs (AMD EPYC).", "r²SCAN relaxation of the stack in the DFT code, 10 runs (378 atoms): 562 to 1,182 s each on 16 vCPUs (AMD EPYC, Intel Xeon)."]}